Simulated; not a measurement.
{"property": "adsorption energy", "adsorbate": "N2", "adsorbate_name": "nitrogen", "adsorbate_formula": "N2", "surface": "a free monolayer of h-BN", "series": ["Adsorption of light diatomic gases on a free monolayer of h-BN, changing the molecule", "Adsorption of N2 on layered materials, changing the material"], "definition": "The energy of the slab with one adsorbate, less those of the relaxed clean slab and the free adsorbate, so that a negative one means binding. It has no zero-point, thermal or spin–orbit term.", "method": "Plane-wave PAW DFT, with a dipole correction and Gaussian smearing of 0.01 eV, extrapolated to none. r²SCAN+rVV10 relaxed the slabs at a cutoff of 570 eV with the Γ point. rev-vdW-DF2, RPBE-D3, HSE06-D3 and ωB97M-V are self-consistent single points on those structures, at 510 eV (570 for ωB97M-V). D3 is the dftd3 library's, with zero damping for RPBE and Becke–Johnson damping for HSE06. The free adsorbate is in a box, at Γ. The DFT code's cutoffs are the middle of a smooth edge, and its single points have its search for lower electronic states. The slab's runs have no spin, and that with the adsorbate was tested for a magnetic state.", "slab": "The sheet has the bulk crystal's lattice, and one atom is held so that it can't drift. Its cell has 25 B and 25 N, and one adsorbate on one side, which is 0.74 per nm².", "search": "The learned potential PET-MAD with D3 proposed poses from 80 starts and 24 further moves. DFT took a few steps in 6 trials, and went on to relax 3. The search was for the whole molecule, and didn't look for its reactions, whose products may lie much lower. Starts were put in contact, so a barrier may lie between the gas and a structure here.", "known_errors": "Against 9 measured energies of hydrocarbons, N₂ and CO on graphite or graphene, r²SCAN+rVV10 passed our check. It missed them by 0.01 eV on average (3% of their mean), and changes between like cases by 0.02 eV (7%). The other methods' errors in the energies were 6% in rev-vdW-DF2 and 6% in RPBE-D3. No other layered crystal was checked, so this case counts as unchecked. In 76 adsorptions of molecules on silicon and, less often, its oxide and nitride, mostly weak ones, the mean differences from our values corrected to CCSD(T) were 8% (0.05 eV) for r²SCAN+rVV10, 10% for rev-vdW-DF2, 12% for ωB97M-V, 15% for RPBE-D3 and 17% for HSE06-D3. In 70 random cases, two searches that were at least as thorough as this one differed by over 0.05 eV in five (by up to 1.2 eV, or about 50%), and in a sixth only one of them found a minimum with the molecule whole. So a lower structure is missed in a few per cent or more. In 25 cases, 1.3 to 2 times the area moved the energy by 0.02 eV on average (1%), and 0.19 at most. In 27 cases on nine crystalline faces, a slab half as thick again moved it by 0.01 eV on average (1%) and 0.08 at most, but on rutile TiO₂(110) the thickness moved it by up to 0.3 eV (12%).", "adsorption_energy_eV": {"r²SCAN+rVV10": -0.11, "rev-vdW-DF2": -0.1, "RPBE-D3": -0.11, "HSE06-D3": -0.11, "ωB97M-V": -0.12}, "agreement": "The 5 functionals agree on the sign. They span 0.02 eV, or 18% of r²SCAN+rVV10's value.", "in_r²SCAN+rVV10": {"geometry": {"about": "A bond here is a distance within 0.4 Å of the sum of two covalent radii, or 0.3 Å with H.", "binding": "No atom of it is within bonding distance of the surface, and it has no ordinary hydrogen bond.", "pair_that_comes_nearest_to_a_bond_ang": {"adsorbate N to surface B": 3.32}, "height_of_its_lowest_N_over_the_outermost_B_and_N_ang": 3.17, "its_most_changed_bonds_free_and_adsorbed_ang": {"N–N": [[1.092, 1.093]]}, "largest_move_in_the_slab_but_for_H_ang": {"N": 0.04}, "shortest_distance_to_its_periodic_images_ang": 11.55}, "parts_of_the_energy_eV": {"straining_the_slab": 0.0, "straining_the_adsorbate": 0.0, "joining_the_two_in_those_shapes": -0.11}, "rVV10's_term_within_the_whole_eV": -0.07, "bader_charges_e": {"net_on_the_adsorbate's_atoms": -0.01}, "dipole_of_the_free_adsorbate_debye": 0.0, "shift_of_the_vacuum_level_on_adsorption_eV": 0.0, "vibrations": {"about": "Harmonic and unscaled. The slab is fixed. Modes against the surface are rough, and those under 100 cm⁻¹ aren't listed.", "free_per_cm": [2430], "adsorbed_per_cm": [2423], "change_of_zero_point_energy_on_adsorption_eV": 0.01}, "structure": {"about": "In Å, from the slab's nearest atom, with z along the outward normal.", "cell_ang": [[12.503, 0.0, 0.0], [-6.251, 10.828, 0.0], [0.0, 0.0, 17.0]], "adsorbate": ["N 1.77 1.00 3.27", "N 0.81 0.49 3.18"], "nearest_atoms_of_the_slab": ["B 0.00 0.00 0.00", "N 2.50 1.44 0.00", "N 0.00 1.44 0.00", "N 1.25 -0.72 0.00", "B 2.50 0.00 0.00", "B 1.25 2.17 0.00", "N -1.25 -0.72 0.01", "B 3.75 2.17 0.01", "B -1.25 2.17 0.01", "B 1.25 -2.17 0.01"]}}, "orbital_levels_from_the_vacuum_eV": {"about": "A thin slab's edges differ from a thick crystal's, and may be those of either face. An empty level within 1.2 eV of the vacuum is left out.", "r²SCAN+rVV10": {"clean_slab_over_the_whole_zone": {"highest_filled": -6.03}, "free_adsorbate": {"highest_filled": -10.7, "lowest_empty": -1.54}, "clean_slab_on_the_mesh": {"highest_filled": -6.44}, "with_the_adsorbate_on_the_mesh": {"highest_filled": -6.44, "lowest_empty": -1.63, "shares_of_those_on_the_adsorbate": [0.0, 0.95]}}, "HSE06": {"clean_slab_over_the_whole_zone": {"highest_filled": -6.57}, "free_adsorbate": {"highest_filled": -11.78}, "clean_slab_on_the_mesh": {"highest_filled": -7.0}, "with_the_adsorbate_on_the_mesh": {"highest_filled": -7.01, "shares_of_those_on_the_adsorbate": [0.0]}}}, "runs_below": "They are those on the slab with its adsorbate, and any that ran out of memory. The references' had like inputs, and are left out with their warnings. The first steps were stopped after six on purpose, which the DFT code can call a failure.", "run_times": ["search for poses with the learned potential PET-MAD-S 1.6.0 and D3 (52 atoms): 544 s on 16 vCPUs (AMD EPYC).", "r²SCAN+rVV10 first steps from several poses in the DFT code, 2 runs (52 atoms): 56 to 103 s each on 8 vCPUs (AMD EPYC).", "r²SCAN+rVV10 relaxation, 2 runs (52 atoms): 22 to 31 s each on 8 vCPUs (AMD EPYC, Intel Xeon).", "r²SCAN+rVV10 forces at displaced structures, for vibrations, in the DFT code (52 atoms): 312 s on 8 vCPUs (Intel Xeon).", "r²SCAN+rVV10 single point (52 atoms): 82 s on 8 vCPUs (AMD EPYC).", "rev-vdW-DF2 and RPBE single points (52 atoms): 18 s on 8 vCPUs (AMD EPYC).", "HSE06 single point (52 atoms): 177 s on 8 vCPUs (Intel Xeon).", "ωB97M-V single point (52 atoms): 319 s on 8 vCPUs (AMD EPYC)."]}